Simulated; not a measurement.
{"formula": "Ti3Pd4Zn4", "space_group": "Immm", "property": "Bader charges", "method": {"name": "r²SCAN, with Bader's analysis of the density", "program": "our DFT code", "known_error": "In our tests on over 100 crystals, our DFT code's and VASP's mean charges of an element differed by 0.01 e in the median, and by about 0.3 e at most, in perchlorates, where our DFT code's match a calculation with all the electrons."}, "notes": ["Sites are numbered by element in the order of the structure's list, and are given only where an element's atoms differ by 0.05 e or more.", "A Bader charge is not an oxidation state: in a salt it's usually smaller, and in an alloy it also counts how the atoms share the space.", "Our own script averages the atoms' charges, and gives any maximum of the density on a bond between two like atoms of a non-metal or metalloid to those atoms.", "Electrons between the atoms, as in an electride, count as an atom's unless the density has a maximum there."], "caution": "The crystal's structure or ground state is in some doubt; see the notes after the results.", "structure": {"cell": {"a": 3.191, "b": 3.302, "c": 30.856}, "sites": [["Ti", "2a", 0, 0, 0], ["Ti", "4i", 0, 0, 0.3625], ["Pd", "4i", 0, 0, 0.1829], ["Pd", "4i", 0, 0, 0.4532], ["Zn", "4i", 0, 0, 0.0907], ["Zn", "4i", 0, 0, 0.2717]], "relaxed_in": "r²SCAN", "starting_structure": "a calculated one from the Alexandria database"}, "values": {"mean_charges_e": {"Ti": 1.42, "Pd": -1.03, "Zn": -0.03}, "charges_of_unlike_sites_e": {"Ti1": 1.53, "Ti2": 1.36, "Zn1": -0.27, "Zn2": 0.21}, "mean_basin_volumes_Å3": {"Ti": 10.3, "Pd": 19.2, "Zn": 13.8}}, "ground_state": {"method": "r²SCAN", "program": "our DFT code", "energy_above_hull_meV_per_atom": 38, "magnetic_order": "antiferromagnetic"}, "notes_on_the_results": {"notes": ["The remaining notes are on the crystal's structure and ground state.", "DFT often gives a metal weak moments that the real one lacks, so this one's may not be real."]}, "run_times": {"this_property": ["Our DFT code, r²SCAN single point with Bader charges (22 atoms, 324 k-points, spin-polarised): 1.9 min on 16 vCPUs (AMD EPYC)."]}}